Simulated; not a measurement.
{"formula": "C2H8BiGeNS4", "space_group": "P2_1", "property": "vacancy", "of": {"defect": "S vacancy", "site": ["S", "2a", 0.073, 0.5396, 0.2798], "charge": 0}, "method": {"name": "r²SCAN+rVV10 supercell, relaxed in a fixed cell", "program": "dft", "known_error": "In 25 pure metals the vacancy's energy was 0.3 eV from the measured one on average and up to 1.1 eV off, and five vacancies other than O's in compounds with a gap were 0.2 to 1.1 eV too low; no alloy or metallic compound was checked, and of magnetic compounds only two oxides, whose O vacancies were 0.3 and 0.9 eV too high."}, "notes": ["It is in a supercell of 136 atoms that repeats every 12.8 Å.", "In the compound the chemical potential of S is at most its element's, and wherever it is lower, the vacancy costs less by as much.", "Only the neutral defect was calculated, though in a crystal with a gap a charged one may cost less.", "An element's sites are numbered in the order in which the structure lists them.", "The values leave out spin–orbit coupling.", "The remaining notes are on the crystal's structure and ground state.", "Without spin–orbit coupling, the gap in r²SCAN+rVV10 of a compound of Pb, Bi or Po can be far wider than the real one, as it is in PbTe and Bi₂Te₃.", "With spin–orbit coupling a gap in r²SCAN+rVV10 is usually too narrow, so it needn't be nearer the real one than the gap without."], "values": {"formation_energy_with_its_atom_put_in_its_element_eV": 1.64, "the_same_with_no_atom_moved_eV": 2.39, "element_as": "orthorhombic S₈ (space group Fddd)", "change_of_net_moment_muB": 0.0}, "structure": {"cell": {"a": 6.663, "b": 6.853, "c": 10.616, "beta": 106.26}, "sites": [["N", "2a", 0.1873, -0.0084, 0.3591], ["H", "2a", -0.0143, 0.1968, 0.4054], ["H", "2a", 0.033, 0.4556, 0.5349], ["H", "2a", 0.1404, 0.5113, 0.7052], ["H", "2a", 0.1743, 0.8492, 0.3222], ["H", "2a", 0.2176, 0.0811, 0.2882], ["H", "2a", 0.3656, 0.1456, 0.5241], ["H", "2a", 0.3506, 0.8899, 0.5471], ["H", "2a", 0.5104, -0.0158, 0.4507], ["Bi", "2a", 0.2644, 0.0789, 0.958], ["Ge", "2a", 0.2843, 0.5006, 0.1564], ["C", "2a", 0.0152, 0.5421, 0.617], ["C", "2a", 0.3664, 1.0033, 0.4786], ["S", "2a", 0.073, 0.5396, 0.2798], ["S", "2a", 0.0939, 0.4411, 0.9493], ["S", "2a", 0.4827, 0.2393, 0.1978], ["S", "2a", 0.4888, 0.7587, 0.1698]], "relaxed_in": "r²SCAN+rVV10", "starting_structure": "a calculated one from the Materials Project"}, "ground_state": {"method": "r²SCAN+rVV10", "program": "dft", "energy_above_hull_meV_per_atom": 24, "magnetic_order": "none"}, "notes_on_the_results": {"notes": ["Of the sites that DFT relaxed, the cheapest is S1.", "Relaxing moves the nearest atoms: 1 Ge by 0.39 Å inwards; 1 H by 1.06 Å outwards. The distances that shorten by 0.4 Å or more, to under 3.6 Å, are 1 H–S from 3.28 to 2.31 Å, 1 N–S from 3.88 to 3.33 Å, 1 Bi–H from 4.37 to 3.51 Å, 1 H–S from 3.63 to 2.74 Å, 1 H–S from 3.83 to 2.99 Å, 1 Ge–H from 4.27 to 3.50 Å and 21 more, which may include new bonds. Further out, 5 H move by 0.7 to 1.3 Å.", "The crystal's gap in r²SCAN+rVV10 is 2.35 eV, and the vacancy leaves 2.0 electrons in it, about 0.3 eV above the valence band.", "The vacancy is set against the supercell relaxed without it, which lies 0.03 eV under the undistorted crystal. A learned potential (PET-OMat) gave DFT its first guesses. It also pushed the atoms around this vacancy to look for other minima, and the lowest that it reached in that way led DFT to a higher form. From the undistorted crystal, DFT reached the same energy. Also relaxed: S3, 0.07 eV higher (its largest move is H's 0.58 Å and its highest filled level lies about 0.4 eV above the valence band); S2, 0.07 eV higher (its largest move is H's 0.82 Å, its shortest new contact is H–H at 2.60 Å and its highest filled level lies about 0.4 eV above the valence band); S4, 0.11 eV higher (its largest move is H's 0.74 Å, its shortest new contact is H–S at 2.61 Å and its highest filled level lies about 0.5 eV above the valence band); S1 from a pushed guess, 0.55 eV higher."]}, "run_times": {"this_property": ["The learned potential PET-OMat, relaxations of a supercell with a vacancy (135 atoms, 4 defect positions): 20 min on 16 vCPUs (AMD EPYC).", "r²SCAN+rVV10 relaxation in a fixed cell, 10 runs (4 k-points): from 77 s (136 atoms, 12 steps) to 2.5 min (135 atoms, 23 steps) on 16 vCPUs, summing to 17 min.", "r²SCAN+rVV10 single point, 28 runs: from 14 s (34 atoms, 48 k-points) to 75 s (135 atoms, 4 k-points, spin-polarised) on 16 vCPUs, summing to 17 min.", "r²SCAN+rVV10 single point (34 atoms, 16 k-points): 18 s on 4 vCPUs (AMD EPYC).", "Together these used 14 vCPU-hours.", "Its runs, timed or not, include those on the perfect crystal, but not any shared ones behind its element's energy."]}}